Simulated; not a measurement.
{"formula": "Rb2SnBr2Cl4", "space_group": "I4/mmm", "property": "effective masses", "method": {"name": "r²SCAN+rVV10 without spin–orbit coupling or phonons, as the bare bands' conductivity masses, averaged over each edge's carriers at 300 K", "program": "The DFT code and BoltzTraP2 26.3.1", "known_error": "In our tests against HSE06 with spin–orbit coupling, r²SCAN's mean masses were 8% off for the electrons of 12 semiconductors and 13% off for the holes of nine, which were mostly too light."}, "notes": ["A carrier's mass is the harmonic mean over directions.", "The distance to the next band is the least at one k-point, among the states within 0.1 eV of the edge.", "Spin–orbit coupling on its heavy atoms can change the masses markedly.", "Spin–orbit coupling splits a degenerate valence top, and can make the holes' density-of-states mass lighter.", "The remaining notes are on the crystal's structure and ground state.", "The gap of a halide in r²SCAN+rVV10 is typically 25 to 35% too narrow, by our tests."], "values": {"electron_mass_mₑ": 0.44, "electron_masses_by_direction_mₑ": {"in the ab plane": 0.49, "along c": 0.37}, "electron_density_of_states_mass_mₑ": 0.43, "effective_density_of_conduction_states_at_300_K_per_cm3": 7.2e+18, "conduction_bottom_at": "Γ", "distance_to_the_next_conduction_band_eV": 3.58, "hole_mass_mₑ": 1.6, "hole_masses_by_direction_mₑ": {"in the ab plane": 2.4, "along c": 0.94}, "hole_density_of_states_mass_mₑ": 4.3, "effective_density_of_valence_states_at_300_K_per_cm3": 2.2e+20, "valence_top_at": "Γ", "distance_to_the_next_valence_band_eV": 0.0}, "structure": {"cell": {"a": 7.228, "c": 10.226}, "sites": [["Rb", "4d", 0, 0.5, 0.25], ["Sn", "2a", 0, 0, 0], ["Br", "4e", 0, 0, 0.2538], ["Cl", "8h", 0.2399, 0.2399, 0]], "relaxed_in": "r²SCAN+rVV10", "starting_structure": "a calculated one from the Alexandria database"}, "ground_state": {"method": "r²SCAN+rVV10", "program": "dft", "energy_above_hull_meV_per_atom": 5, "magnetic_order": "none"}, "notes_on_the_results": {"notes": ["Two bands meet at the valence top, to within 5 meV."]}, "run_times": {"this_property": ["r²SCAN+rVV10 single point with band energies, 2 runs (9 atoms, 75 k-points): 17 s (bands at 17 k-points) and 19 s (bands at 27 k-points) on 4 vCPUs (Intel Xeon).", "r²SCAN+rVV10 single point with band energies, 4 runs (9 atoms, 75 k-points): from 7 s (bands at 137 k-points) to 26 s (bands at 248 k-points) on 16 vCPUs, summing to 52 s.", "BoltzTraP2, band interpolation and Boltzmann transport (9 atoms, 6 bands, 401 irreducible k-points): 18 s on 4 vCPUs (AMD EPYC).", "Together these used 17 vCPU-minutes."]}}